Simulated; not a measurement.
{"formula": "LaNb(PO4)2(SO4)", "space_group": "Cc", "property": "spin–orbit splittings at the band edges", "method": {"name": "r²SCAN with spin–orbit coupling", "program": "dft", "known_error": "In our tests on 11 semiconductors with no atom heavier than tellurium, r²SCAN's split-off energies were typically 5% under the measured ones (in Carrier and Wei, arXiv:cond-mat/0403409), while its gaps are usually too narrow, and its spin splittings have had only one test against measurement (Sakano et al., arXiv:1205.3005)."}, "notes": ["The bands, and so the gap, were made self-consistent with spin–orbit coupling, with no atom moved.", "Coordinates of k are in the reciprocal axes of the conventional cell.", "The remaining notes are on the crystal's structure and ground state.", "The gap in r²SCAN is typically 20 to 30% too narrow, by our tests."], "caution": "The crystal's structure or ground state is in some doubt; see the notes after the results.", "structure": {"cell": {"a": 15.672, "b": 9.022, "c": 9.307, "beta": 124.98}, "sites": [["La", "4a", -0.006, 0.2481, -0.0089], ["Nb", "4a", 0.2193, 0.2609, 0.6654], ["P", "4a", 0.1425, 0.4775, 0.8586], ["P", "4a", 0.4691, 0.345, 0.855], ["S", "4a", 0.2398, 0.0687, 0.3648], ["O", "4a", 0.0633, 0.4369, 0.2004], ["O", "4a", 0.0672, 0.2406, 0.5092], ["O", "4a", 0.1005, 0.3615, 0.9171], ["O", "4a", 0.1699, 0.1606, 0.2137], ["O", "4a", 0.216, 0.4124, 0.5152], ["O", "4a", 0.2172, 0.3983, 0.8187], ["O", "4a", 0.217, 0.092, 0.8142], ["O", "4a", 0.2229, 0.0914, 0.506], ["O", "4a", 0.3478, 0.097, 0.431], ["O", "4a", 0.3704, 0.2532, 0.8091], ["O", "4a", 0.4635, 0.5039, 0.4166], ["O", "4a", 0.4717, 0.3477, 0.6971]], "relaxed_in": "r²SCAN", "starting_structure": "a calculated one from the Materials Project"}, "values": {"r²SCAN_gap_without_the_coupling_eV": 2.96, "r²SCAN_gap_with_the_coupling_eV": 2.95, "valence_top_at": "zone-boundary point k = (1, 0, 0)", "conduction_bottom_at": "zone-boundary point k = (1, 0, 0)", "valence_spin_splitting_meV": 0, "valence_spin_splitting_coefficient_α_eV_Å": "under 0.05", "conduction_spin_splitting_meV": 0, "conduction_spin_splitting_coefficient_α_eV_Å": "under 0.05"}, "ground_state": {"method": "r²SCAN", "program": "dft", "energy_above_hull_meV_per_atom": 62, "magnetic_order": "none"}, "notes_on_the_results": {"notes": ["Without the coupling, neither edge is a threefold level that lies clear of the other bands, so no split-off energy is given.", "Spins at the valence edge: the band's two branches lie within 1 meV of each other. Near the zone-boundary point k = (1, 0, 0) they have no splitting that is linear in k, or one with a coefficient under 0.05 eV Å. The fit gives about 0.007, which is too small to be resolved here.", "Spins at the conduction edge: the band's two branches lie within 1 meV of each other. Near the zone-boundary point k = (1, 0, 0) they have no splitting that is linear in k, or one with a coefficient under 0.05 eV Å. The fit gives about 0.012, which is too small to be resolved here.", "The remaining notes are on the crystal's structure and ground state.", "The crystal's relaxation moved far from the starting structure."]}, "run_times": {"this_property": ["r²SCAN+SOC single point with band energies (34 atoms, 16 k-points, with a search for the band edges over many further k-points): 2.4 min on 16 vCPUs (AMD EPYC)."]}}